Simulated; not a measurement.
{"formula": "BiCuOSe", "space_group": "P4/nmm", "property": "the elastic constants, and the bulk, shear and Young's moduli", "method": {"name": "small strains, starting from the crystal as relaxed in vdW-DF3-opt2", "program": "VASP 6.6.1", "run_in": "vdW-DF3-opt2", "as_run": ["VASP strained the relaxed crystal, in vdW-DF3-opt2."], "in_general": "The cell is strained slightly along each independent direction, its atoms are relaxed, and the elastic constants are read from the stresses, in the ground state's own method and magnetic order. The moduli are Hill's means for a dense polycrystal at 0 K. They say how a perfect crystal gives at first, and nothing of when it yields or breaks. Our DFT code, VASP or ABINIT gives the forces and stresses, and our own scripts fit the constants to them. Outside our DFT code they also relax the atoms, and they correct VASP's stress for its cutoff."}, "notes": ["VASP strained the relaxed crystal, in vdW-DF3-opt2."], "structure": {"origin_choice": 2, "cell": {"a": 3.929, "c": 8.998}, "sites": [["Bi", "2c", 0.25, 0.25, 0.3593], ["Cu", "2a", 0.75, 0.25, 0], ["O", "2b", 0.75, 0.25, 0.5], ["Se", "2c", 0.25, 0.25, 0.8251]], "relaxed_in": "vdW-DF3-opt2", "starting_structure": "a calculated one from the Materials Project"}, "values": {"bulk_modulus_in_GPa": 82, "shear_modulus_in_GPa": 33, "Young's_modulus_in_GPa": 88}, "notes_on_the_results": {"notes": ["Elastic constants in GPa (atoms relaxed under strains of about 1%, x along a and y in the plane of a and b): C₁₁ = 146, C₁₂ = 64.7, C₁₃ = 60.7, C₃₃ = 96.3, C₄₄ = 29.7, C₆₆ = 42.7.", "A polycrystal, by Hill's mean: bulk modulus 82.4 GPa, shear modulus 33.1 GPa, Young's modulus 87.5 GPa, Poisson's ratio 0.32."]}, "run_times": {"this_calculation": ["The learned potential PET-OMat, finite-difference Hessian to precondition DFT's relaxation, 5 runs (8 atoms): 8 to 11 s each on 4 vCPUs (Intel Xeon), summing to 49 s.", "VASP, vdW-DF3-opt2 relaxation in a fixed cell for the elastic constants, 5 runs (8 atoms, 2,312 k-points): from 5.5 min (2 steps) to 35 min (3 steps) on 16 vCPUs, summing to 90 min.", "VASP, vdW-DF3-opt2 single point for the elastic constants (8 atoms, 2,312 k-points): 3.6 min on 16 vCPUs (AMD EPYC).", "Together these used 25 vCPU-hours."]}}